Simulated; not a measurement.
{"formula": "Bi4Ru2O11", "space_group": "P-1", "property": "Mössbauer parameters", "of": {"nucleus": "99Ru"}, "method": {"name": "r²SCAN", "program": "dft", "known_error": "In our tests its isomer shifts missed 11 measured ones by 0.06 mm/s on average, of a range of 1.9."}, "notes": ["The parameters are for atoms at rest. Velocities are for the γ ray of 89.4 keV. The coupling is eQVzz, for the excited level's tabulated quadrupole moment Q of +231 mb (Stone, IAEA, INDC(NDS)-0833, 2021). A site's number counts its element's sites in the structure's order.", "The hyperfine field rests on the calculated magnetic order, leaves out its orbital and dipolar parts, which can be as large, and isn't given as a value. In our tests on two oxides, with parallel spins, it was 0.9 and 2.9 times the measured one.", "The isomer shift is against Ru metal, from the density at the nucleus by a straight line that is fitted to the measured shifts of 11 sites. Four of those are complex ions, which we calculated in salts of our own choice. We haven't compared this nucleus's calculated couplings with measured ones.", "Spin–orbit coupling is left out, which can move the gradients at and beside Bi. In our tests it moved some heavy elements' by next to nothing, and Bi's in Bi₂Se₃ by over half.", "The gradients are those of the magnetic state, whose order, uneven filling of the orbitals or slight distortion can give a site a gradient or an asymmetry that the structure's symmetry forbids.", "The gradient at Ru depends on how its open d shell is filled, which spin–orbit coupling, left out here, can change. In our tests on four salts of Fe with nearly degenerate d orbitals, the splittings were mostly 1.6 to 3 times too large.", "The remaining notes are on the crystal's structure and ground state.", "The ground state's band edges weren't searched for again with spin–orbit coupling, so its gap with that may be too wide. The ground state's two gaps alone don't show whether spin–orbit coupling has inverted the bands.", "The magnetic orders were compared without spin–orbit coupling, which is strong on Ru, and can change which is lowest.", "r²SCAN can choose the wrong magnetic order, or give one to a crystal that really has none."], "caution": "The crystal's structure or ground state is in some doubt; see the notes after the results.", "structure": {"cell": {"a": 6.494, "b": 7.497, "c": 9.854, "alpha": 79.18, "beta": 88.64, "gamma": 89.96}, "sites": [["Bi", "2i", 0.0232, 0.0493, 0.3218], ["Bi", "2i", 0.1026, 0.5476, 0.3318], ["Bi", "2i", 0.2558, 0.3739, 0.0183], ["Bi", "2i", 0.253, 0.8753, 0.0216], ["Ru", "2i", 0.431, 0.2041, 0.6857], ["Ru", "2i", 0.4347, 0.7032, 0.6885], ["O", "2i", 0.0371, 0.0882, 0.1052], ["O", "2i", 0.0831, 0.6142, 0.1139], ["O", "2i", 0.1404, 0.2465, 0.6502], ["O", "2i", 0.1391, 0.668, 0.6744], ["O", "2i", 0.2725, 0.2744, 0.268], ["O", "2i", 0.2764, 0.8449, 0.2659], ["O", "2i", 0.3481, 0.946, 0.7167], ["O", "2i", 0.3865, 0.1825, 0.8858], ["O", "2i", 0.4093, 0.6328, 0.896], ["O", "2i", 0.5044, 0.5428, 0.3267], ["O", "2i", 0.492, 0.7866, 0.5011]], "relaxed_in": "r²SCAN", "starting_structure": "a guess, made by putting other elements into another crystal's structure, and relaxing or resizing it with learned potentials"}, "values": {"sites": {"Ru1": {"isomer_shift_mm_per_s": 0.0, "quadrupole_coupling_mm_per_s": 0.26, "Vzz_1e21_V_per_m2": 3.37, "asymmetry": 0.12, "Vzz_axis": "towards a neighbouring O", "contact_hyperfine_field_T": null}, "Ru2": {"isomer_shift_mm_per_s": 0.0, "quadrupole_coupling_mm_per_s": 0.18, "Vzz_1e21_V_per_m2": 2.36, "asymmetry": 0.8, "Vzz_axis": "towards a neighbouring O", "contact_hyperfine_field_T": null}}, "mean_isomer_shift_mm_per_s": 0.0}, "ground_state": {"method": "r²SCAN", "program": "dft", "energy_above_hull_meV_per_atom": 2, "magnetic_order": "antiferromagnetic"}, "notes_on_the_results": {"notes": ["At Ru1 the calculation gives a contact hyperfine field of size 41.5 T.", "At Ru2 the calculation gives a contact hyperfine field of size 41.7 T.", "By Löwdin's projections, Ru1's d orbitals hold 5.99 electrons, and dxy + dx²−y² − (dxz + dyz)/2 − dz² is +0.03, with z along the axis of Vzz; Ru2's d orbitals hold 5.99 electrons, and dxy + dx²−y² − (dxz + dyz)/2 − dz² is +0.02, with z along the axis of Vzz. These counts move charge from anions to cations, so they compare only between sites with like neighbours, and to about 0.03 electron. A positive imbalance makes Vzz more positive, but uneven p orbitals, which aren't counted, often outweigh it.", "The remaining notes are on the crystal's structure and ground state.", "Without a U, the gap in r²SCAN of a compound with moments on an open d shell can be several times too narrow."]}, "run_times": {"this_property": ["r²SCAN single point with electric field gradients (68 atoms, 48 k-points, spin-polarised): 4.7 min on 16 vCPUs (AMD EPYC).", "r²SCAN single point (68 atoms, 48 k-points, spin-polarised): 5.3 min on 16 vCPUs (AMD EPYC).", "Together these used 2.7 vCPU-hours."]}}